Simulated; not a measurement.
{"formula": "Ag3PbBr2F6", "space_group": "C2/m", "property": "magnetic ordering temperature, exchange couplings and magnons", "method": {"name": "r²SCAN linear response, with a classical Monte Carlo", "program": "The DFT code and UppASD 6.0.2"}, "notes": ["These values belong to the calculated collinear order, which may well not be the real one, and another order would have others.", "The spins are turned slightly, with all the electrons free to relax, and the energy is mapped on E = −Σ J e·e over pairs of unit vectors, so a positive J favours parallel spins.", "The Curie–Weiss temperature is much rougher than an ordering temperature, and can have the wrong sign where couplings compete.", "A coupling's neighbours are the number of such pairs that an atom of its first site has, on average.", "An element's sites are numbered as they come in the structure.", "The values leave out spin–orbit coupling.", "The remaining notes are on the crystal's structure and ground state.", "Without a U, r²SCAN can turn an insulating oxide or halide with moments into a metal.", "r²SCAN can give a metal moments that are too large, or that the real one lacks, and can choose the wrong order."], "caution": "Some of these results are doubtful; see the notes after them.", "values": {"curie_temperature_K": 29, "mean_field_temperature_K": 36, "curie_weiss_temperature_K": 36, "model_keeps_the_order": true, "magnon_bandwidth_meV": 34, "spin_wave_stiffness_meV_Å2": 210, "exchange_stiffness_pJ_per_m": 0.3, "mean_spins_with_what_they_induce_μB": {"Ag1": 0.79}, "chief_couplings": [{"pair": "Ag1–Ag1", "distance_Å": 4.95, "neighbours": 2, "J_meV": 0.86}, {"pair": "Ag1–Ag1", "distance_Å": 6.76, "neighbours": 2, "J_meV": 0.97}, {"pair": "Ag1–Ag1", "distance_Å": 7.45, "neighbours": 4, "J_meV": 0.23}, {"pair": "Ag1–Ag1", "distance_Å": 8.38, "neighbours": 4, "J_meV": -0.11}, {"pair": "Ag1–Ag1", "distance_Å": 9.08, "neighbours": 4, "J_meV": 0.72}, {"pair": "Ag1–Ag1", "distance_Å": 12.12, "neighbours": 4, "J_meV": 0.12}, {"pair": "Ag1–Ag1", "distance_Å": 12.59, "neighbours": 4, "J_meV": 0.38}]}, "structure": {"cell": {"a": 13.27, "b": 6.758, "c": 4.954, "beta": 92.18}, "sites": [["Ag", "2a", 0, 0, 0], ["Ag", "4f", 0.25, 0.25, 0.5], ["Pb", "2d", 0, 0.5, 0.5], ["Br", "4i", 0.1856, 0, 0.8487], ["F", "4i", 0.3612, 0, 0.2893], ["F", "8j", 0.063, 0.2745, 0.2691]], "relaxed_in": "r²SCAN", "starting_structure": "a calculated one from the Alexandria database"}, "ground_state": {"method": "r²SCAN", "program": "dft", "energy_above_hull_meV_per_atom": 24, "magnetic_order": "ferromagnetic"}, "notes_on_the_results": {"notes": ["No d or f shell in it has a moment of over 0.25 μB, so the model takes the atoms with the largest moments for its spins. Such moments needn't act as rigid spins, so its temperatures may be far off.", "An oxide or a halide without a gap is often a false metal, whose couplings can be far from the real crystal's.", "In this calculation it is a metal. The moments on Ag2 (0.11 μB) and Br (0.13 μB) count as induced, and not as spins. Induced moments are by Hirshfeld's partitioning. Divalent silver is like divalent copper, for which KCuF₃ came out over four times too warm, and it has hardly been tested here.", "All of one atom's couplings add up to: Ag1 +9.19 meV. The model fades them out between 12 and 24 Å, and each sum is of the faded ones, though the chief couplings are given whole.", "In the model this order is stable against every small turn, so no spiral, canting or other order lies lower.", "Moments this small change their size as they turn, which the model leaves out, so the temperatures may be wrong by a factor of two or more.", "The magnons are from linear spin-wave theory without anisotropy. Their stiffness is the geometric mean of three principal values that run from 97 to 530 meV Å². The higher magnons would be broadened by the electrons' spin flips. The model holds these small moments at a fixed size, so its magnons may be far off.", "The response is on a k-mesh of 480 points, with a smearing of 0.1 eV.", "A metal's distant couplings converge slowly. In our test on 142 metals of up to 16 atoms, by the force theorem, a k-mesh 1.5 times as fine, with the couplings faded out by 36 Å, changed the mean-field temperature by a median 1%. It changed those stiffnesses and magnon speeds that we would give as values by a median 3%, and one in ten by over 14%, and it reversed the order's stability against small turns in 9 of the metals.", "The remaining notes are on the crystal's structure and ground state.", "The ground state's Fermi level lies about 0.5 eV below a gap of about 0.7 eV, with 1 hole between them for every 12 atoms."]}, "run_times": {"this_property": ["r²SCAN single point (12 atoms, 64 k-points, spin-polarised, light settings): 19 s on 4 vCPUs (Intel Xeon).", "r²SCAN single point with exchange couplings (12 atoms, 480 k-points, spin-polarised): 3.9 min on 16 vCPUs (Intel Xeon).", "UppASD, classical Heisenberg Monte Carlo temperature scan with the model's ground state and spin waves (1 spin and 127 couplings per cell, supercells of some thousands of spins): 1.9 min on 2 vCPUs (AMD EPYC).", "Together these used 68 vCPU-minutes."]}}